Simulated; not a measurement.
{"formula": "Fe3Ga", "space_group": "Fm-3m", "property": "phonon-limited electrical resistivity", "method": {"name": "Harmonic phonons and their coupling to each spin's electrons by linear response in PBEsol, without spin–orbit coupling, and then the Boltzmann equation with the spins held in the ground state's order, whose result our own script scales to the converged plasma energies", "program": "dft", "known_error": "It leaves out magnons and disorder of the spins, and in our tests it gave 0.24 to 0.79 times the measured resistivities of seven magnets that are ordered at 300 K, and Fe's current a polarisation of 21%, against 77% measured in a film (arXiv:2412.20531)."}, "notes": ["The mesh of phonons stands for a supercell 12 Å wide.", "The current is shared between the spins by Ziman's formula, as if only phonons scattered, and no collision flipped a spin.", "Magnons and disorder of the spins are left out. They add to the resistivity and mix the two spins' currents, the more so the nearer the ordering temperature is, which isn't calculated here.", "A magnet's phonons are interpolated plainly, with no correction from the mesh for the Fermi surface, which can put λ a fifth or more off.", "These numbers are for spins that are held in order, which can itself make directions differ. If the real crystal orders only below 300 K, or not at all, then at 300 K its current isn't polarised, and any disordered moments may scatter more than the phonons do.", "It's in PBEsol since the DFT code's linear response in r²SCAN doesn't take magnets.", "The remaining notes are on the crystal's structure and ground state.", "A real form can lie above another if it is made at high pressure or temperature. DFT can also misrank two forms, as r²SCAN puts rutile above anatase, and hcp Co above bcc.", "r²SCAN puts the magnetic metals Cr, Fe and Co too low in energy beside many of their compounds, so one that has been made can seem unstable, most of all where that element is among its competing phases.", "r²SCAN can give a metal moments that are too large, or that the real one lacks, and can choose the wrong order."], "caution": "Some of these results are doubtful; see the notes after them.", "values": {"resistivity_300K_microohm_cm": 12, "current_weighted_mean_free_path_300K_nm": 16, "currents_spin_polarisation_towards_the_majority_percent": 69, "carriers_by_spin": {"majority": {"plasma_energy_eV": 3.4, "states_at_fermi_level_per_eV_per_atom": 0.17, "electron_phonon_coupling_lambda": 0.14, "transport_electron_phonon_coupling": 0.14}, "minority": {"plasma_energy_eV": 2.4, "states_at_fermi_level_per_eV_per_atom": 0.41, "electron_phonon_coupling_lambda": 0.38, "transport_electron_phonon_coupling": 0.38}}}, "structure": {"cell": {"a": 5.794}, "sites": [["Fe", "4a", 0, 0, 0], ["Fe", "8c", 0.25, 0.25, 0.25], ["Ga", "4b", 0.5, 0.5, 0.5]], "relaxed_in": "r²SCAN", "starting_structure": "a calculated one from the Materials Project"}, "measured": ["The measured Curie temperature is 720 K (quoted by Wang et al., arXiv:2405.01800, 2024)."], "ground_state": {"method": "r²SCAN", "program": "dft", "energy_above_hull_meV_per_atom": 65, "magnetic_order": "ferromagnetic"}, "notes_on_the_results": {"notes": ["The values aren't for the structure given, but for the one to which it relaxes again in PBEsol, where its volume is 6.5% smaller. The moments within its atoms' spheres are 25% below the ground state's, and its net moment is 5.88 μB per formula unit, against the ground state's 7.67.", "Any mean free path isn't scaled to the converged plasma energies, and its convergence wasn't checked. With an eighth of the points on the mesh for the Fermi surface, the resistivity differs by 7%. For any spin that carries much of the current, the full mesh's density of states is within 3% of the converged one. The phonons' own mesh wasn't refined. The phonons were calculated directly at none of the wavevectors that would double the primitive cell, so an instability there could be missed.", "The remaining notes are on the crystal's structure and ground state.", "The crystal lies 65 meV per atom above another structure of this formula, a measured one (COD 1525358) in space group Pm-3m."]}, "run_times": {"this_property": ["PBEsol single point (4 atoms, 6×6×6 k-mesh, spin-polarised): 5 s on 4 vCPUs (AMD EPYC).", "PBEsol relaxation, 2 runs (4 atoms, spin-polarised, 5 steps): 6 s (9×9×9 k-mesh) and 20 s (17×17×17 k-mesh) on 4 vCPUs (AMD EPYC).", "PBEsol DFPT electron–phonon coupling with its ground state and Boltzmann resistivity (4 atoms, 9×9×9 k-mesh, 3×3×3 q-mesh, 24×24×24 fine k- and q-mesh, spin-polarised): 6.7 min on 16 vCPUs (AMD EPYC).", "Together these used 1.8 vCPU-hours."]}}